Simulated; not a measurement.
{"what": "The passage of one O₂ molecule from the gas through monolayer 1H-MoS₂ with one Mo vacancy.", "series": ["Gases through monolayer 1H-MoS₂ with one Mo vacancy (the gas changes)", "O₂ through openings in monolayer 1H-MoS₂ (the opening changes)", "O₂ through sheets with one metal vacancy (the sheet changes)"], "method": "Plane-wave PAW DFT in VASP 6.6.1, with Gaussian smearing of 0.01 eV, and a correction of the energy for the cell's dipole. Structures, and every value that names no other method, are from r²SCAN+rVV10 on Γ alone, at its own lattice constant. Structures, paths and vibrations are on quicker settings (450 eV, coarser grids and softer datasets), and the values under energies are single points at 500 eV. At each minimum and top the next lower total moment was tried too. So was the next higher, if the free guest and the empty sheet have that much, if moments were opposed, or if the gap for turning a spin was under 1.2 eV. Where a low-lying state had two or more unpaired electrons on separate atoms, one start with those opposed was tried as well. The values of HSE06+D3(BJ), rev-vdW-DF2, RPBE+D3(0) are single points at those structures, from r²SCAN+rVV10's lowest spin state and any of another total within 0.4 eV, and not their own minima or saddles. D3 is added by the library dftd3, with no three-body term. Each value under energies includes the change that r²SCAN+rVV10 gave on a shifted 2×2 k-mesh. The periodic cell is neutral, with one guest, and the sheet free-standing, with no substrate or field. Spin is collinear, with no spin–orbit coupling. Energies are static, with no zero-point or thermal terms, except where they say so.", "search": "The learned potential PET-MAD-S 1.6 proposed the structures. It relaxed the gas from 36 random places and turns within the sheet, each at a fixed height and within 2.0 Å of the defect's middle, and from ten above it. From 5 of the lowest of those in which the gas and the sheet stayed whole, it pulled the gas out to both sides, which gave no whole way through. For its well, r²SCAN+rVV10 also relaxed the gas from just over that middle, in two turns. Minima were relaxed in r²SCAN+rVV10 with every atom free and the cell fixed. No way was tried on which the gas comes out in pieces or changes atoms with the sheet, and reactions weren't searched for, so a lower route or minimum may exist.", "lab_check": "This kind missed four of its five marks against measurements, in r²SCAN+rVV10, one of them only for want of two rates. The barriers out of bilayer silica's cage for Ar, Kr and Xe are 1% under, 11% over and 22% over those that we infer from release temperatures on Ru (Zhong et al., Adv. Funct. Mater. 29, 1806583), so their rise from Ar to Xe is 57% too steep. Ten wells on graphene are 19% deeper in all than values scaled from graphite's, and neon's twice as deep. Three wells' heights are within 4%. Of twelve measured limits on rates through perfect sheets, ten are met, and for two we have no rate. We found no measured barrier for a known vacancy, boundary or hole, so those are unchecked.", "known_errors": "The search can miss a lower path or minimum. Eight random cases were searched again, harder and from another seed: seven gave the same within 2 meV, and one a top 16% higher. In cells 1.8 times as large, three cases on graphene and h-BN had tops and wells within 7%. The other functionals are at the main one's lattice constant, so part of their spread is strain. In graphene and h-BN, RPBE gains about 0.8 eV for each Å by which the sheet's bonds lengthen in all, which can be most of a low barrier, and rev-vdW-DF2 a third of that. On the chalcogenides that turns the relaxations' noise into up to 0.01 eV, or all of helium's well. ", "definitions": "Energies count from the free, relaxed gas and the empty sheet, unless they say otherwise. The path runs from above the sheet to below it. A height is that of the gas's centre of mass over the sheet's middle plane, as that lies about the opening. A well is a minimum in which the gas is whole, and none of its atoms lies within 1.2 times their covalent radii's sum of one of the sheet's. A minimum that fails that test counts as bonded, but for a noble gas's. The energy that is simply called the well's is that of the lowest before the path's first hump, or where the faces are alike, of any deeper one after its last, whose mirror image would come first. One within the opening is any between the first and last humps, and can lie outside the sheet. The contacts are the shortest, and the tightest for the atoms' covalent radii, and needn't be whole shells. An element's widening is the mean move, away from the gas and within the sheet's plane, of its atom that is nearest to the gas and any up to 0.3 Å further. A tilt is the angle of the molecule's axis from the upward normal.", "empty_sheet": {"cell": "Mo26S54", "lattice_constant_A": 3.176, "faces_are_alike": true, "widest_straight_channel_radius_to_the_nuclei_A": 1.91, "cell_moment_muB": 0, "gap_between_the_cells_levels_at_Γ_eV": {"r²SCAN+rVV10": 0.5, "HSE06+D3(BJ)": 0.9}, "about": "It was relaxed from the lowest form that an earlier search, in our DFT code, had found from starts near the plain cut. One whose atoms have hopped to other sites could be lower.", "largest_move_as_the_opening_relaxed_A": 0.08}, "free_gas": {"bonds_A": ["O–O 1.223"], "moment_muB": {"r²SCAN+rVV10": 2.0, "HSE06+D3(BJ)": 2.0, "rev-vdW-DF2": 2.0, "RPBE+D3(0)": 2.0}}, "outcome": "There is no barrier to give, as the learned potential found no way on which the gas came through whole and left the sheet's atoms in their places. DFT didn't test that. The search met a minimum in which the gas has broken, 1.37 eV under the free gas in r²SCAN+rVV10, which includes any change in the sheet's own form. The barrier to that wasn't calculated.", "energies": {"well_over_the_free_gas_eV": {"r²SCAN+rVV10": -0.109, "HSE06+D3(BJ)": -0.112, "rev-vdW-DF2": -0.093, "RPBE+D3(0)": -0.081}, "bonded_minimum_over_the_free_gas_eV": {"r²SCAN+rVV10": -1.37, "HSE06+D3(BJ)": -1.34, "rev-vdW-DF2": -1.42, "RPBE+D3(0)": -0.92}}, "agreement": {"well_over_the_free_gas": "The 4 functionals span 0.031 eV (28% of r²SCAN+rVV10's value), and agree on the sign."}, "well": {"height_A": 4.62, "from_the_axis_A": 0.62, "tilt_degrees": 90, "own_bonds_A": ["O–O 1.223"], "closest_contacts_A": ["O to S 3.47", "O to S 3.50", "O to S 3.53", "O to S 3.61", "O to S 3.67"], "bader_charge_e": -0.01, "largest_move_of_a_sheet_atom_A": 0.01, "cell_moment_muB": {"r²SCAN+rVV10": 2.0, "HSE06+D3(BJ)": 2.0, "rev-vdW-DF2": 2.0, "RPBE+D3(0)": 2.0}, "gap_between_the_cells_levels_at_Γ_eV": {"r²SCAN+rVV10": 0.49, "HSE06+D3(BJ)": 0.9}}, "bonded_minimum": {"height_A": -1.24, "from_the_axis_A": 1.07, "tilt_degrees": 15, "own_bonds_A": ["O–O 2.896"], "closest_contacts_A": ["O to S 1.48", "O to S 1.63", "O to Mo 2.12"], "bader_charge_e": -2.11, "largest_move_of_a_sheet_atom_A": 0.51, "cell_moment_muB": {"r²SCAN+rVV10": 2.0, "HSE06+D3(BJ)": 2.0, "rev-vdW-DF2": 2.0, "RPBE+D3(0)": 2.0}, "gap_between_the_cells_levels_at_Γ_eV": {"r²SCAN+rVV10": 0.25, "HSE06+D3(BJ)": 0.63}}, "structures": {"about": "Cartesian positions in Å, from r²SCAN+rVV10, of the guest and then of 24 of the sheet's atoms about its way.", "cell": [[14.29, 8.25, 0.0], [-14.29, 8.25, 0.0], [0.0, 0.0, 17.0]], "empty": ["Mo 3.17 -0.05 0.00", "S -3.14 1.81 1.55", "S -3.14 1.81 -1.55", "S 1.66 -0.96 1.57", "S 1.66 -0.96 -1.57", "Mo -1.54 2.77 0.00", "S 0.00 1.91 1.57", "S 0.00 1.92 -1.57", "S -1.59 4.62 1.55", "S -1.59 4.62 -1.55", "Mo 1.54 2.77 0.00", "S 3.14 1.81 1.55", "S 3.14 1.81 -1.55", "S 1.59 4.62 1.55", "S 1.59 4.62 -1.55", "Mo -1.63 -2.72 0.00", "S 0.00 -3.62 1.55", "S 0.00 -3.62 -1.55", "Mo 1.63 -2.72 0.00", "S -4.79 -0.93 1.55", "S -4.79 -0.93 -1.55", "Mo -3.17 -0.05 0.00", "S -1.66 -0.96 1.57", "S -1.66 -0.96 -1.57"], "well": ["O -0.07 0.14 4.62", "O 1.06 0.59 4.62", "Mo 3.17 -0.05 0.00", "S -3.13 1.81 1.55", "S -3.14 1.81 -1.55", "S 1.66 -0.96 1.57", "S 1.66 -0.96 -1.57", "Mo -1.54 2.77 0.00", "S 0.00 1.92 1.57", "S 0.00 1.92 -1.58", "S -1.59 4.62 1.55", "S -1.59 4.62 -1.55", "Mo 1.54 2.77 0.00", "S 3.13 1.81 1.55", "S 3.14 1.81 -1.55", "S 1.59 4.62 1.55", "S 1.59 4.62 -1.55", "Mo -1.63 -2.72 0.00", "S 0.00 -3.62 1.55", "S 0.00 -3.62 -1.55", "Mo 1.63 -2.72 0.00", "S -4.79 -0.93 1.55", "S -4.79 -0.93 -1.55", "Mo -3.17 -0.05 0.00", "S -1.66 -0.96 1.57", "S -1.66 -0.96 -1.57"], "bonded_minimum": ["O 0.88 -0.59 -2.68", "O 0.37 -1.14 0.12", "Mo 3.26 0.04 -0.15", "S -3.15 1.83 1.61", "S -3.14 1.80 -1.47", "S 1.51 -0.84 1.24", "S 2.02 -1.11 -1.89", "Mo -1.55 2.80 0.07", "S -0.02 1.86 1.51", "S 0.00 1.87 -1.51", "S -1.58 4.65 1.59", "S -1.59 4.60 -1.54", "Mo 1.59 2.77 -0.06", "S 3.15 1.81 1.48", "S 3.19 1.89 -1.65", "S 1.58 4.57 1.54", "S 1.58 4.64 -1.58", "Mo -1.64 -2.70 0.08", "S 0.05 -3.64 1.55", "S -0.06 -3.62 -1.56", "Mo 1.69 -2.79 -0.10", "S -4.87 -0.95 1.63", "S -4.84 -0.93 -1.49", "Mo -3.25 -0.06 0.09", "S -1.84 -1.00 1.74", "S -1.79 -0.92 -1.51"]}, "run_times": ["r²SCAN+rVV10 relaxations of the perfect sheet's unit in VASP, at eight lattice constants (3 atoms): 1,317 s on 8 vCPUs (AMD EPYC).", "r²SCAN+rVV10 relaxation in VASP, with any trials of other spin states, 6 runs (80 to 82 atoms): 3,840 to 24,662 s each on 32 vCPUs (AMD EPYC).", "r²SCAN+rVV10 relaxation in VASP, with any trials of other spin states (2 atoms): 500 s on 8 vCPUs (AMD EPYC).", "a search for resting places and paths, by the learned potential PET-MAD-S 1.6 (82 atoms): 666 s on 8 vCPUs (AMD EPYC).", "single points in VASP, with any trials of other spin states, by r²SCAN+rVV10, rev-vdW-DF2, RPBE+D3(0), 3 runs (80 to 82 atoms): 9,576 to 26,733 s each on 16 vCPUs (AMD EPYC).", "single points in VASP, with any trials of other spin states, by r²SCAN+rVV10, HSE06+D3(BJ), 3 runs (80 to 82 atoms): 9,183 to 23,080 s each on 32 vCPUs (AMD EPYC, Intel Xeon).", "the guest's vibrations by finite differences, in r²SCAN+rVV10, in VASP (2 atoms): 1,235 s on 8 vCPUs (AMD EPYC).", "single points in VASP, with any trials of other spin states, by r²SCAN+rVV10, rev-vdW-DF2, RPBE+D3(0) (2 atoms): 970 s on 8 vCPUs (Intel Xeon).", "single points in VASP, with any trials of other spin states, by r²SCAN+rVV10, HSE06+D3(BJ) (2 atoms): 461 s on 8 vCPUs (AMD EPYC).", "single points in VASP, with any trials of other spin states, by r²SCAN+rVV10 (2 atoms): 155 s on 8 vCPUs (AMD EPYC)."]}